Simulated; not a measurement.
{"formula": "C12H15ClN4O3", "space_group": "P-1", "property": "Bader charges", "method": {"name": "r²SCAN+rVV10, with Bader's analysis of the density", "program": "our DFT code", "known_error": "In our tests on over 100 crystals, our DFT code's and VASP's mean charges of an element differed by 0.01 e in the median, and by about 0.3 e at most, in perchlorates, where our DFT code's match a calculation with all the electrons."}, "notes": ["Sites are numbered by element in the order of the structure's list, and are given only where an element's atoms differ by 0.05 e or more.", "A Bader charge is not an oxidation state: in a salt it's usually smaller, and in an alloy it also counts how the atoms share the space.", "Our own script averages the atoms' charges, and gives any maximum of the density on a bond between two like atoms of a non-metal or metalloid to those atoms."], "caution": "The crystal's structure or ground state is in some doubt; see the notes after the results.", "values": {"mean_charges_e": {"C": 0.39, "H": 0.27, "O": -1.23, "N": -1.06, "Cl": -0.75}, "charges_of_unlike_sites_e": {"C1": 0.47, "C2": -0.01, "C3": 0.64, "C4": -0.03, "C5": 0.43, "C6": -0.01, "C7": 0.01, "C8": 0.5, "C9": 0.64, "C10": 0.02, "C11": 0.0, "C12": 2.01, "H1": 0.62, "H2": 0.04, "H3": 0.04, "H4": 0.01, "H5": 0.08, "H6": 0.52, "H7": 0.1, "H8": 0.13, "H9": 0.08, "H10": 0.54, "H11": 0.12, "H12": 0.1, "H13": 0.64, "H14": 0.49, "H15": 0.51, "O1": -1.21, "O2": -1.21, "O3": -1.28, "N1": -1.35, "N2": -0.72, "N3": -0.83, "N4": -1.34}, "mean_basin_volumes_Å3": {"C": 9.1, "H": 4.8, "O": 16.5, "N": 14.0, "Cl": 33.7}}, "structure": {"cell": {"a": 6.461, "b": 8.145, "c": 12.854, "alpha": 93.67, "beta": 91.39, "gamma": 106}, "sites": [["C", "2i", 0.0753, 0.2395, 0.0417], ["C", "2i", 0.1736, 0.3031, 0.745], ["C", "2i", 0.1796, 0.2956, 0.6372], ["C", "2i", 0.2143, 0.4607, 0.8038], ["C", "2i", 0.2298, 0.4513, 0.5877], ["C", "2i", 0.26, 0.6126, 0.7561], ["C", "2i", 0.2691, 0.6105, 0.6468], ["C", "2i", 0.2788, 0.5906, 0.4289], ["C", "2i", 0.2841, 0.5692, 0.3171], ["C", "2i", 0.3167, 0.7514, 0.4851], ["C", "2i", 0.3127, 0.7605, 0.5916], ["C", "2i", 0.4006, 0.8157, 0.1016], ["H", "2i", 0.0539, 0.0521, 0.6111], ["H", "2i", 0.0561, 0.7008, 0.956], ["H", "2i", 0.0581, 0.1525, 0.1044], ["H", "2i", 0.0645, 0.1665, 0.9662], ["H", "2i", 0.1356, 0.1836, 0.7827], ["H", "2i", 0.2058, 0.33, 0.4389], ["H", "2i", 0.2115, 0.4624, 0.8882], ["H", "2i", 0.2537, 0.4398, 0.2802], ["H", "2i", 0.2876, 0.7343, 0.8009], ["H", "2i", 0.3169, 0.5576, 0.1259], ["H", "2i", 0.3457, 0.8643, 0.4416], ["H", "2i", 0.3408, 0.8833, 0.6355], ["H", "2i", 0.3914, 0.3262, 0.0325], ["H", "2i", 0.3482, 0.9927, 0.2121], ["H", "2i", 0.4565, 0.0668, 0.0934], ["O", "2i", 0.143, 0.1515, 0.5751], ["O", "2i", 0.2726, 0.3722, 0.0545], ["O", "2i", 0.4403, 0.7842, 0.0089], ["N", "2i", 0.2367, 0.4482, 0.4814], ["N", "2i", 0.3286, 0.7049, 0.2655], ["N", "2i", 0.3388, 0.6793, 0.163], ["N", "2i", 0.415, 0.972, 0.1433], ["Cl", "2i", 0.1486, 0.1258, 0.3164]], "relaxed_in": "r²SCAN+rVV10", "starting_structure": "a measured one from the Crystallography Open Database"}, "ground_state": {"method": "r²SCAN+rVV10", "program": "our DFT code", "energy_above_hull_meV_per_atom": 206, "magnetic_order": "none"}, "notes_on_the_results": {"notes": ["The remaining notes are on the crystal's structure and ground state.", "In our tests on crystals of molecules, so narrow a gap in r²SCAN+rVV10 was typically 25 to 40% narrower than HSE06's, which may itself be too narrow."]}, "run_times": {"this_property": ["Our DFT code, r²SCAN+rVV10 single point with Bader charges (70 atoms, 72 k-points): 64 s on 16 vCPUs (Intel Xeon)."]}}